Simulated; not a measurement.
{"formula": "Na6P4O10·4H2O", "space_group": "P-1", "property": "band gap under pressure", "method": {"name": "r²SCAN, from cells of slightly less and more volume with the shape and atoms relaxed, at 0 K", "program": "dft", "known_error": "In our tests of r²SCAN on nine mostly stiff crystals without moments, the gap's dE/d ln V was on average 1.0 eV from the measured one and its dE/dP 7 meV per GPa, though a soft crystal's error per GPa can be many times that."}, "notes": ["The remaining notes are on the crystal's structure and ground state.", "The gap in r²SCAN is typically 20 to 30% too narrow, by our tests."], "values": {"gap_slope_with_pressure_meV_per_GPa": 32.0, "gap_slope_with_log_volume_eV": -1.32, "least_direct_gap_slope_with_log_volume_eV": -1.38, "hydrostatic_bulk_modulus_GPa": 41.2}, "structure": {"cell": {"a": 5.982, "b": 6.149, "c": 11.376, "alpha": 99.1, "beta": 95.97, "gamma": 117.62}, "sites": [["Na", "2i", 0.0766, 0.1739, 0.3802], ["Na", "2i", 0.2727, 0.3062, 0.081], ["Na", "2i", 0.3323, 0.491, 0.6451], ["H", "2i", 0.0921, 0.3694, 0.8535], ["H", "2i", 0.2236, 0.8042, 0.0137], ["H", "2i", 0.2399, 0.8924, 0.8893], ["H", "2i", 0.2533, 0.2314, 0.8254], ["P", "2i", 0.3423, 0.8342, 0.4293], ["P", "2i", 0.4067, 0.9249, 0.2513], ["O", "2i", 0.084, 0.8172, 0.443], ["O", "2i", 0.1822, 0.9039, 0.9661], ["O", "2i", 0.2345, 0.679, 0.1558], ["O", "2i", 0.2687, 0.3961, 0.8581], ["O", "2i", 0.3054, 0.9748, 0.7468], ["O", "2i", 0.3289, 0.1279, 0.2479], ["O", "2i", 0.3707, 0.6054, 0.4428]], "relaxed_in": "r²SCAN", "starting_structure": "a calculated one from the Materials Project"}, "ground_state": {"method": "r²SCAN", "program": "dft", "energy_above_hull_meV_per_atom": 72, "band_gap_eV": 4.07, "magnetic_order": "none"}, "notes_on_the_results": {"notes": ["With 2% less and more volume (steps of 0.02 in ln V), and the shape and atoms relaxed, the pressure changes by +0.87 and −0.78 GPa, which is a bulk modulus of 41.2 GPa. Each 1% of volume changes a by 0.33%, b by 0.34% and c by 0.33%, and the angles too.", "The r²SCAN gap changes by +23 meV when squeezed and by −29 meV when stretched, so dE/d ln V is −1.32 eV and dE/dP is 32.0 meV per GPa.", "The least direct gap changes by +25 meV when squeezed and by −30 meV when stretched, so its dE/d ln V is −1.38 eV and its dE/dP is 33.4 meV per GPa."]}, "run_times": {"this_property": ["r²SCAN relaxation in a fixed cell, 11 runs (32 atoms, 126 k-points): from 20 s (3 steps) to 52 s (7 steps) on 16 vCPUs (AMD EPYC), summing to 7.2 min.", "r²SCAN single point with band energies, 3 runs (32 atoms, 32 k-points, bands at 96 k-points): 14 to 17 s each on 16 vCPUs (AMD EPYC), summing to 45 s.", "Together these used 2.1 vCPU-hours."]}}